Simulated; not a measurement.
{"formula": "Fe0.75Mo0.25", "space_group": "Im-3m", "property": "random alloy", "of": {"alloy": "Fe1-xMox", "x": 0.25}, "method": {"name": "r²SCAN on a special quasirandom cell of 60 atoms, at 0 K and without the entropy of mixing", "program": "The DFT code, and icet 4.0 for the arrangement", "known_error": "In our tests on eight alloys of two metals, the mixing energy missed the measured or fitted one by 17 meV per atom on average, and by 48 in Cu–Au; but only one of those (Fe–V) had Cr, Fe or Co, and in other tests the formation energies of several compounds of these metals were 100 to 200 meV per atom off."}, "notes": ["The cell's spins were started in the ferromagnetic order that was found for Fe. No other start was tried, so a lower state may exist, and a real alloy's spins may be disordered. The mixing energy is taken from each end member's own lowest state, which for Mo has no moments.", "In our tests on metals, r²SCAN made strong magnets' moments 14% too large on average, and gave moments to many that have no magnetic order, which can also shift a mixing energy.", "The distances are means over each shared site's 8 nearest atoms.", "r²SCAN puts the magnetic metals Cr, Fe and Co too low in energy beside many of their compounds, so one that has been made can seem unstable, most of all where that element is among its competing phases. In our tests, the formation energies of CoSb, Co₂P, Zr₂Co, HfCo₂, FeGe, FeSi and Cr₃Si lay about 0.1 to 0.2 eV per atom above measured ones, but those of Pt's alloys with Cr or Fe (CrPt₃, FePt, FePt₃ and Fe₃Pt) lay about as far below."], "structure": {"cell": {"a": 2.938}, "sites": [[{"Fe": 0.75, "Mo": 0.25}, "2a", 0, 0, 0]], "relaxed_in": "r²SCAN", "starting_structure": "one between the relaxed Fe and Mo, both begun in the structure of Fe, which is a measured one from the Crystallography Open Database"}, "values": {"mixing_energy_meV_per_atom": 114.6, "interaction_parameter_eV_per_shared_site": 0.611, "formation_energy_eV_per_atom": 0.115, "net_spin_moment_μB_per_atom": 1.76, "mean_sizes_of_spin_moments_in_atomic_spheres_μB": {"Fe": 2.63, "Mo": 0.34}, "density_g_per_cm3": 8.63, "volume_Å3_per_atom": 12.68, "volume_above_vegards_law_percent": 0.1, "mean_nearest_neighbour_distances_Å": {"Fe–Fe": 2.52, "Fe–Mo": 2.57, "Mo–Mo": 2.58}}, "ground_state": {"method": "r²SCAN", "program": "dft", "energy_above_hull_meV_per_atom": 115}, "notes_on_the_results": {"notes": ["The mixing energy takes the end members on their usual meshes, and would be 115.0 meV per atom with them on the cell's own k-points. In our tests on small cells of metals, the k-points left errors of up to 4 meV per atom in the mixing energy.", "Of its spins, 13 of the 13 on Mo ended against the net moment, and none had turned over.", "The structure is the supercell's average, in Fe's symmetry, and the atoms lie up to 0.12 Å from its sites. A learned potential took the relaxation's first steps, and DFT finished it.", "The formation energy is relative to ferromagnetic bcc Fe and bcc Mo.", "Another structure of this formula, one built by analogy with a form of MoNi₃, in space group Pmmn, lies 118 meV per atom above the crystal."]}, "run_times": {"this_property": ["r²SCAN single point, 17 runs: from 1 s (1 atom, 10×10×10 k-mesh, spin-polarised) to 57 s (1 atom, 7,500 k-points, spin-polarised) on 4 vCPUs, summing to 2.1 min.", "r²SCAN single point (60 atoms, 5×5×5 k-mesh, spin-polarised): 36 min on 32 vCPUs (AMD EPYC).", "r²SCAN relaxation, 5 runs (1 atom): from 4 s (13×13×13 k-mesh, 5 steps) to 24 s (16,384 k-points, spin-polarised, 4 steps) on 4 vCPUs (Intel Xeon), summing to 62 s.", "r²SCAN relaxation, 6 runs (spin-polarised): from 34 s (2 atoms, 3,872 k-points, 14 steps) to 2.4 h (60 atoms, 60 k-points, 6 steps) on 16 vCPUs, summing to 2.5 h.", "r²SCAN single point with band energies, 2 runs (1 atom): 2 s (14×14×14 k-mesh, bands at 413 k-points) and 9 s (16,384 k-points, bands at 514 k-points, spin-polarised) on 4 vCPUs (Intel Xeon).", "The learned potential PET-MAD, first guess at the structure, which DFT may not use (1 atom): 14 s on 4 vCPUs (Intel Xeon).", "The learned potential PET-OMat, relaxations of the shaken end members, with the choice of their supercell (60 atoms): 28 s on 4 vCPUs (Intel Xeon).", "icet and the learned potential PET-OMat, search for a special quasirandom structure, and its relaxation to start DFT from (60 atoms): 23 s on 4 vCPUs (Intel Xeon).", "Together these used 59 vCPU-hours.", "Its runs, timed or not, include those on its pure end members."]}}